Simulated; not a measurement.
{"formula": "RbAuUSe3", "space_group": "Cmcm", "property": "a calculation that gave no result", "of": {"calculation": "a core-hole calculation", "settings": {"element": "U", "functional": "hse06"}}, "method": {"name": "a core-hole calculation in HSE06, for the crystal as relaxed in r²SCAN+rVV10", "program": "dft"}, "notes": ["The remaining notes are on the crystal's structure and ground state.", "A partly filled 5f shell has several states in r²SCAN, and a calculation can end in one that is up to 0.1 eV per atom above the lowest, with another gap and another ranking of the magnetic orders.", "The ground state's moments on uranium are the spins alone, without the orbital moments that spin–orbit coupling brings. The real moments on uranium, and their order, may be quite different, or they may vanish.", "r²SCAN puts the filled 5f levels of uranium too high and the empty ones too low, so the real gap may be much wider than r²SCAN's.", "The ground state leaves out spin–orbit coupling, which may narrow its gap.", "r²SCAN+rVV10 can choose the wrong magnetic order, or give one to a crystal that really has none."], "caution": "The crystal's structure or ground state is in some doubt; see the notes after the results.", "structure": {"cell": {"a": 4.171, "b": 15.013, "c": 10.738}, "sites": [["Rb", "4c", 0, 0.2517, 0.25], ["Au", "4c", 0, 0.5442, 0.25], ["U", "4a", 0, 0, 0], ["Se", "4c", 0, 0.9336, 0.25], ["Se", "8f", 0, 0.3707, 0.5438]], "relaxed_in": "r²SCAN+rVV10", "starting_structure": "a calculated one from the Materials Project"}, "ground_state": {"method": "r²SCAN+rVV10", "program": "dft", "energy_above_hull_meV_per_atom": 0, "magnetic_order": "ferromagnetic", "kind_of_order_is_decided_in_this_method": false}, "notes_on_the_results": {"notes": ["The electrons did not reach self-consistency.", "The remaining notes are on the crystal's structure and ground state.", "The magnetic order is undecided, since the lowest states are too close to rank with confidence.", "The magnetic order is in doubt, since the runs that ranked the orders may have filled the orbitals differently."]}, "run_times": {"this_calculation": ["HSE06 single point (12 atoms, 24 k-points, spin-polarised): 14 min on 16 vCPUs (AMD EPYC).", "PBEsol+U DFPT permittivity and Born charges with their ground state (12 atoms, 120 k-points, 672-point k-mesh for the field's response in a reduced basis, spin-polarised): 22 min on 32 vCPUs (AMD EPYC).", "pydefect, image-charge correction: 1 s on 4 vCPUs (AMD EPYC).", "HSE06 ΔSCF core-level binding energy from a ground state and a core-hole run, with its SCF unconverged (36 atoms, 8 k-points, spin-polarised): 3.7 min on 32 vCPUs (AMD EPYC).", "Together these used 18 vCPU-hours."]}}